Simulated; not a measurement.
{"material": "amorphous P₁₂Ge₁₁As₉Se₆₈", "nominal_atomic_percent": {"As": 9.0, "Ge": 11.0, "P": 12.0, "Se": 68.0}, "how_its_cells_were_made": "A learned potential (a NEP) cooled 6 melts of about 100 atoms (starting temperature 1200 K) at 0.7 K/ps, under 0.3 GPa, and another, PET-MAD, annealed them. VASP, in r²SCAN+rVV10 without spin, then relaxed each glass's atoms and volume at 0 K. The melts were cooled under a load, which was chosen to bring six trial glasses near their measured densities. So fast a quench leaves more disorder than a real glass has, and the composition may really crystallise or unmix.", "cells": 6, "density": {"method": "The volume that VASP's r²SCAN+rVV10 gave after the learned potential's quench.", "known_error": "It was about 4% under the measured density in 32 chalcogenide glasses and films.", "g_per_cm3": 4.06}, "thermal_conductivity": {"method": "Calculated by the harmonic theory of Allen and Feldman, in r²SCAN+rVV10 without spin, by our plane-wave PAW DFT code. That relaxed each cell's atoms again at its volume, to 0.003 eV/Å, and found its force constants by perturbation theory, at 300 eV and Γ. They were interpolated to 4×4×4 wavevectors, with the long-ranged forces of the Born charges. A mode's diffusivity sums its couplings to the others by the heat flux, and we gave that sum's delta function a Gaussian's standard deviation of 0.4 to 0.42 meV, which is four spacings of the lower half of the modes. The modes have Bose–Einstein statistics, and the structure is frozen at every temperature. Anharmonicity, the long free paths of sound waves, any electrons' heat and a film's interfaces are left out.", "known_error": "It usually reads low, and it failed its check on changes. For about 35 chalcogenide glasses and films at room temperature, it gave a median of about 0.75 of the measured value, and 0.6 to 1.15 for eight in ten. Most bulk selenides read about 0.7, as did Ge₂Sb₂Te₅, the best-measured film, while one laboratory's films and two Te-rich glasses mostly read high. It followed the changes among bulk Ge–Ga–Se glasses, but among like tellurides it did worse than assuming none. Other temperatures are unchecked, and many such glasses soften or crystallise below 600 K.", "numerical_tests": "In tests on about ten chalcogenide cells, another k-point moved the value at 300 K by up to 4%, and the recommended 500 eV by about 1% at most. Leaving out the Born charges' forces lowered it by 2 to 6%. VASP's force constants, with our own sum, gave 7% more in one cell. Twice the atoms moved GeSe₂'s by −1 ± 3%.", "cautions": ["Some of these results are doubtful; see the notes after them."], "at_300_k_w_per_m_k": 0.147, "its_standard_error_over_the_cells": 0.004, "by_cell_at_300_k_w_per_m_k": {"1": 0.141, "2": 0.15, "3": 0.143, "4": 0.166, "5": 0.143, "6": 0.138}, "thermal_diffusivity_at_300_k_mm2_per_s": 0.112, "by_temperature_w_per_m_k": {"100 K": 0.133, "150 K": 0.141, "200 K": 0.144, "250 K": 0.146, "300 K": 0.147, "400 K": 0.148, "500 K": 0.148, "600 K": 0.149}, "notes_on_the_results": {"cautions": ["In cell 5, some interpolated modes away from Γ are imaginary, and are left out."]}}, "minimum_thermal_conductivity": {"method": "Cahill and Pohl's formula, for comparison, with the speeds of sound from Voigt's averages of VASP's r²SCAN+rVV10 elastic constants. For those a learned potential proposed how the ions follow a strain.", "known_error": "It reads high. For about 35 chalcogenides, the value at 300 K was a median 1.3 times the measured one, and 1.1 to 2.1 for eight in ten. Such cells' Young's moduli average about 14% under the measured ones, so the speeds are probably a little low.", "longitudinal_and_transverse_speeds_km_per_s": [2.3, 1.25], "at_300_k_w_per_m_k": 0.28, "at_high_temperature_w_per_m_k": 0.28}, "thermodynamics": {"method": "Our harmonic sums over the same r²SCAN+rVV10 modes of our DFT code, at constant volume.", "known_error": "They weren't checked against measurements. They leave out anharmonicity, expansion, the glass transition and the configurational entropy.", "heat_capacity_j_per_g_k": {"100 K": 0.227, "150 K": 0.274, "200 K": 0.3, "250 K": 0.314, "300 K": 0.323, "400 K": 0.332, "500 K": 0.337, "600 K": 0.339}, "vibrational_entropy_at_300_k_j_per_k_and_mole_of_atoms": 39.8, "zero_point_energy_mev_per_atom": 29.9}, "vibrations": {"method": "Our sums over the same harmonic r²SCAN+rVV10 modes and Allen–Feldman diffusivities of our DFT code, with the cells pooled. A participation ratio is 1 where all atoms share a mode's energy equally.", "known_error": "They weren't checked against measurements. In four cells of various glasses, VASP's wavenumbers agreed within about 5 cm⁻¹ (root mean square). So small a cell describes the lowest band poorly, and overstates a localised mode's participation ratio.", "columns": ["per cent of the modes", "their mean diffusivity in mm²/s", "per cent of the conductivity at 300 K", "their mean participation ratio at Γ", "per cent of the infrared intensity at Γ, by the Born charges of every cell"], "by_wavenumber_per_cm": {"0 to 50": [16.2, 0.301, 46.5, 0.44, 2.3], "50 to 100": [24.3, 0.158, 36.4, 0.42, 5.3], "100 to 150": [16.5, 0.072, 11.0, 0.32, 5.5], "150 to 200": [6.4, 0.015, 0.8, 0.1, 7.6], "200 to 250": [11.3, 0.018, 1.8, 0.1, 25.4], "250 to 300": [12.8, 0.025, 2.7, 0.11, 26.1], "300 to 350": [6.1, 0.011, 0.5, 0.06, 12.1], "350 to 400": [4.2, 0.006, 0.2, 0.04, 6.8], "400 to 450": [1.7, 0.004, 0.0, 0.02, 4.5], "450 to 500": [0.4, 0.003, 0.0, 0.02, 2.3], "500 to 550": [0.3, 0.005, 0.0, 0.02, 2.1]}}, "dielectric_response": {"method": "Perturbation theory in r²SCAN+rVV10 by our DFT code, on one shifted k-point, with the ions' part from the harmonic modes at Γ. One soft mode can dominate that part in a cell, so these are medians over every cell.", "known_error": "These weren't checked against measurements, and defect levels in a quenched cell's gap can inflate them. In 99 chalcogenide cells the electronic constant was a median 6% above that of a method in VASP, and the static one 9%. In cell 6, the program warned that the k-points may be too few for this response.", "electronic_dielectric_constant": 7.33, "static_dielectric_constant": 13.1, "mean_born_charges_e": {"As": 1.75, "Ge": 2.46, "P": 1.37, "Se": -0.87}}, "run_times": ["r²SCAN+rVV10 relaxation, perturbation theory with a field and Allen–Feldman sums in our DFT code, 6 runs (97 to 103 atoms): 912 to 1,251 s each on 16 vCPUs (AMD EPYC)."]}